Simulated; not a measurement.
{"material": "MoPt₂Si₃ on InP(110)", "family": "metallic compounds on III–V and II–VI semiconductors", "design": {"semiconductor": "InP", "face": "(110)", "contact": "MoPt2Si3"}, "name": "MoPt₂Si₃ on InP(110)", "semiconductor": "InP", "semiconductor_face": "(110)", "contact": "MoPt2Si3", "contact_structure": "relaxed from COD 1563776", "contact_space_group": "Pmc2_1", "spin": "none, so any magnetic order is left out", "terminating_element": null, "segregated_element": null, "method": "Periodic cells of alternating semiconductor and contact, each with two interfaces and its own orientation of the contact, which takes the strain. The learned potential PET-MAD chose each cell's endings and arrangement. Our DFT code then relaxed all but the semiconductor's middle in r²SCAN (PAW, 480 eV). A barrier joins r²SCAN's Fermi level to the bulk's HSE06 band edges through the electrostatic potential in that middle, with spin–orbit coupling in the valence edge. It and the interface energy are means of the cell's two interfaces. The interface energy is against the bulk semiconductor and the strained contact, whose strain energy is the learned potential's, at the chemical potentials given, which are in the middle of any range that is left free, and against the pure element for any added atoms. That with no reservoir has each cell at the potentials that favour it least, of those that the two crystals allow. A relaxation has settled once its forces are under 0.12 eV/Å and the next step promises under 0.03 eV, or once they are under 0.35 eV/Å and two steps have gained under 0.03 eV.", "check_against_measurements": {"summary": "This method failed its comparison with measurements on such contacts. Against 47 published barriers of cleanly laid contacts on III–V crystals, nearly all pure metals and two on an antimony-covered face, it was 0.30 eV off (root mean square), and 0.19 eV too low on average. The difference between two contacts on one crystal was 0.22 eV off, which is worse than the 0.17 eV of predicting none, though the difference between two semiconductors under one metal did beat that. These compounds, the ordered alloys and interface energies are unchecked. So these values are this method's, and aren't known to be a real contact's.", "properties": {}}, "notes": ["every interface is clean and at 0 K; the search lets the outer 3 to 4 Å of each crystal mix, which for a reactive metal can take up most or all of the contact, as that may be only 11 Å thick", "the search is short and can miss the lowest arrangement, and the barriers have no image lowering or band bending", "the k-mesh is shifted to leave out the zone's centre, so states at a band's very edge aren't sampled; a negative barrier means that the Fermi level lies in the band, and its size is rough", "VASP supplied the band edges' small steps from the k-mesh to the true extrema, and the spin–orbit shift"], "electron_barrier_eV": 0.38, "hole_barrier_eV": 0.96, "hse06_band_gap_eV": 1.34, "interface_energy_J_per_m2": 1.01, "interface_energy_with_no_reservoir_J_per_m2": 1.8, "values_are": "means over the cells", "cells_without_a_result": 0, "barrier_standard_error_eV": 0.12, "barrier_standard_error_is": "from these cells' scatter", "chemical_potentials_against_the_elements_eV": {"In": -0.38, "P": -0.38, "Mo": -1.29, "Pt": -0.65, "Si": -0.43}, "cells": [{"contact_face": "(011)", "contact_strains_percent": [3.7, -4.7], "area_angstrom2": 73.9, "formula": "In36Mo12P36Pt31Si37", "electron_barrier_eV": 0.3, "hole_barrier_eV": 1.03, "interface_energy_J_per_m2": 0.9, "rough_electron_barriers_at_the_semiconductors_upper_and_lower_faces_from_the_field_in_its_middle_eV": [0.44, 0.17], "k_mesh": [4, 4, 1], "largest_force_eV_per_angstrom": 0.067, "relaxation_settled": true, "thickest_mixed_layer_angstrom": 0.4, "contact_atoms": 80, "contact_atoms_over_3.6_angstrom_from_the_semiconductors": 56, "structure_from_the_learned_potential": {"lattice_angstrom": [[4.174, 5.904, 0.0], [-8.349, 5.904, 0.0], [-2.126, 1.619, 40.974]], "species": ["Si", "Mo", "Si", "Mo", "Si", "Si", "Si", "Mo", "Mo", "Si", "Si", "Si", "Pt", "Pt", "Pt", "Si", "Pt", "Pt", "Pt", "P", "In", "In", "P", "P", "In", "In", "P", "P", "P", "In", "In", "P", "In", "In", "In", "P", "P", "In", "In", "In", "P", "P", "P", "In", "In", "In", "P", "P", "P", "In", "In", "In", "P", "P", "P", "In", "In", "In", "P", "P", "P", "In", "In", "In", "P", "P", "P", "In", "In", "In", "P", "P", "P", "In", "P", "In", "In", "P", "P", "P", "P", "P", "In", "In", "In", "In", "In", "In", "Pt", "P", "P", "P", "Pt", "Pt", "Pt", "Pt", "Si", "Si", "Pt", "Pt", "Pt", "Pt", "Si", "Si", "Si", "Si", "Mo", "Mo", "Si", "Si", "Mo", "Mo", "Si", "Si", "Si", "Si", "Pt", "Pt", "Pt", "Pt", "Si", "Si", "Pt", "Pt", "Pt", "Pt", "Si", "Si", "Si", "Si", "Mo", "Mo", "Si", "Si", "Mo", "Mo", "Si", "Si", "Si", "Si", "Pt", "Pt", "Pt", "Pt", "Si", "Si", "Pt", "Pt", "Pt", "Pt", "Si", "Si"], "cartesian_positions_angstrom": [[2.783, 6.594, -16.163], [-1.795, 3.25, -16.1], [0.708, 3.686, -16.032], [0.246, 6.193, -16.056], [-6.195, 6.29, -15.347], [-4.124, 9.209, -15.101], [0.374, 8.4, -14.801], [-2.043, 7.848, -14.769], [-4.191, 4.91, -14.753], [-1.678, 5.358, -14.528], [-0.454, 2.17, -14.204], [1.628, 5.296, -14.148], [3.926, 5.646, -14.192], [1.82, 2.917, -13.907], [-2.186, 3.394, -13.17], [-2.305, 9.71, -13.15], [0.022, 6.684, -13.075], [-6.155, 6.083, -12.914], [-4.056, 7.972, -12.734], [-1.842, 7.834, -11.917], [-3.767, 5.269, -11.856], [-0.056, 4.326, -11.824], [-6.153, 8.069, -11.638], [1.813, 7.528, -11.54], [3.96, 6.052, -11.503], [-2.017, 8.974, -9.517], [-4.154, 10.419, -9.442], [-4.106, 4.541, -9.414], [-0.084, 4.237, -9.277], [-2.249, 2.819, -9.275], [2.134, 3.033, -9.201], [-2.071, 7.461, -7.4], [-0.064, 5.894, -7.31], [-4.156, 11.799, -7.297], [-4.112, 5.935, -7.289], [-6.224, 7.337, -7.263], [2.058, 7.282, -7.227], [-2.087, 8.855, -5.218], [-6.262, 8.855, -5.218], [-2.087, 2.952, -5.218], [-4.174, 4.428, -5.218], [-4.174, 10.331, -5.218], [0.0, 4.428, -5.218], [-4.174, 5.904, -3.131], [-4.174, 11.807, -3.131], [0.0, 5.904, -3.131], [-2.087, 7.38, -3.131], [-6.262, 7.38, -3.131], [2.087, 7.38, -3.131], [-2.087, 8.855, -1.044], [-6.262, 8.855, -1.044], [-2.087, 2.952, -1.044], [-4.174, 4.428, -1.044], [-4.174, 10.331, -1.044], [0.0, 4.428, -1.044], [-4.174, 5.904, 1.044], [-8.349, 5.904, 1.044], [0.0, 5.904, 1.044], [-2.087, 7.38, 1.044], [-6.262, 7.38, 1.044], [2.087, 7.38, 1.044], [-2.087, 8.855, 3.131], [-6.262, 8.855, 3.131], [-2.087, 2.952, 3.131], [-4.174, 4.428, 3.131], [-4.174, 10.331, 3.131], [0.0, 4.428, 3.131], [-4.174, 5.904, 5.218], [-8.349, 5.904, 5.218], [0.0, 5.904, 5.218], [-2.087, 7.38, 5.218], [-6.262, 7.38, 5.218], [2.087, 7.38, 5.218], [-2.089, 2.971, 7.249], [-0.004, 4.414, 7.271], [-6.231, 8.899, 7.276], [-2.148, 8.851, 7.304], [-4.204, 4.385, 7.328], [-4.163, 10.397, 7.4], [2.092, 7.256, 9.192], [-2.167, 7.331, 9.315], [-6.199, 7.417, 9.332], [-0.012, 5.787, 9.406], [-4.229, 5.83, 9.439], [-8.274, 5.952, 9.569], [-1.863, 2.842, 11.173], [-6.139, 8.628, 11.565], [-2.598, 8.268, 11.71], [0.141, 4.43, 11.772], [-0.441, 6.682, 11.974], [-4.585, 5.19, 12.048], [-3.895, 11.442, 12.245], [-4.156, 2.978, 12.652], [-2.358, 5.477, 12.628], [-6.143, 6.377, 13.385], [-4.209, 9.398, 13.421], [3.041, 6.601, 13.677], [0.888, 3.692, 13.86], [-1.499, 3.077, 13.89], [0.67, 6.214, 13.945], [-3.577, 6.79, 14.695], [-1.492, 9.712, 14.776], [-1.576, 5.386, 15.014], [0.546, 8.384, 15.062], [-5.443, 8.121, 15.26], [-3.363, 11.066, 15.325], [0.428, 1.766, 15.475], [2.494, 4.742, 15.488], [-3.986, 4.893, 16.167], [-1.909, 7.801, 16.155], [-1.929, 3.443, 16.751], [0.149, 6.389, 16.749], [2.627, 6.858, 16.848], [0.548, 3.902, 16.857], [-6.538, 6.699, 17.347], [-4.464, 9.641, 17.359], [-2.143, 10.225, 17.416], [-4.216, 7.264, 17.39], [0.03, 2.05, 18.324], [2.114, 5.007, 18.329], [0.718, 8.202, 18.483], [-1.36, 5.249, 18.487], [-3.722, 4.707, 18.609], [-1.642, 7.654, 18.609], [-3.606, 11.259, 19.491], [-5.701, 8.312, 19.493], [-1.635, 9.871, 19.818], [-3.728, 6.918, 19.811], [2.838, 6.703, 20.125], [0.752, 3.75, 20.149], [-1.767, 3.313, 20.146], [0.324, 6.271, 20.152], [-6.136, 6.411, 20.958], [-4.053, 9.355, 20.951], [-4.108, 4.975, 21.494], [-2.02, 7.928, 21.494], [0.466, 8.384, 21.567], [-1.632, 5.435, 21.551], [-0.38, 2.338, 22.134], [1.7, 5.284, 22.145], [4.053, 5.847, 22.119], [1.942, 2.902, 22.172], [-2.142, 3.599, 23.031], [-0.084, 6.537, 23.042], [-1.461, 9.745, 23.236], [-3.538, 6.794, 23.24], [-5.897, 6.244, 23.37], [-3.82, 9.193, 23.363], [2.564, 6.844, 24.16], [0.46, 3.966, 24.296], [-3.807, 11.395, 24.582], [-5.896, 8.456, 24.618]]}, "structure_relaxed_in_r2scan": {"lattice_angstrom": [[4.174, 5.904, 0.0], [-8.349, 5.904, 0.0], [-2.146, 1.622, 41.011]], "species": ["Si", "Mo", "Si", "Mo", "Si", "Si", "Si", "Mo", "Mo", "Si", "Si", "Si", "Pt", "Pt", "Pt", "Si", "Pt", "Pt", "Pt", "P", "In", "In", "P", "P", "In", "In", "P", "P", "P", "In", "In", "P", "In", "In", "In", "P", "P", "In", "In", "In", "P", "P", "P", "In", "In", "In", "P", "P", "P", "In", "In", "In", "P", "P", "P", "In", "In", "In", "P", "P", "P", "In", "In", "In", "P", "P", "P", "In", "In", "In", "P", "P", "P", "In", "P", "In", "In", "P", "P", "P", "P", "P", "In", "In", "In", "In", "In", "In", "Pt", "P", "P", "P", "Pt", "Pt", "Pt", "Pt", "Si", "Si", "Pt", "Pt", "Pt", "Pt", "Si", "Si", "Si", "Si", "Mo", "Mo", "Si", "Si", "Mo", "Mo", "Si", "Si", "Si", "Si", "Pt", "Pt", "Pt", "Pt", "Si", "Si", "Pt", "Pt", "Pt", "Pt", "Si", "Si", "Si", "Si", "Mo", "Mo", "Si", "Si", "Mo", "Mo", "Si", "Si", "Si", "Si", "Pt", "Pt", "Pt", "Pt", "Si", "Si", "Pt", "Pt", "Pt", "Pt", "Si", "Si"], "cartesian_positions_angstrom": [[2.789, 6.597, -16.177], [-1.776, 3.265, -16.078], [0.726, 3.694, -16.081], [0.254, 6.2, -16.032], [-6.18, 6.288, -15.375], [-4.089, 9.229, -15.18], [0.39, 8.405, -14.805], [-2.031, 7.848, -14.796], [-4.158, 4.911, -14.794], [-1.646, 5.356, -14.505], [-0.41, 2.188, -14.21], [1.662, 5.25, -14.14], [3.955, 5.68, -14.209], [1.891, 2.856, -13.976], [-2.171, 3.383, -13.162], [-2.414, 9.681, -13.162], [0.089, 6.718, -13.056], [-6.091, 6.01, -12.97], [-4.038, 7.904, -12.739], [-1.846, 7.863, -11.896], [-3.773, 5.245, -11.854], [-0.215, 4.478, -11.722], [-6.146, 8.024, -11.706], [1.842, 7.541, -11.56], [4.004, 6.039, -11.549], [-2.026, 8.96, -9.521], [-4.154, 10.424, -9.458], [-4.126, 4.537, -9.399], [-0.127, 4.201, -9.224], [-2.305, 2.79, -9.253], [2.126, 3.042, -9.282], [-2.085, 7.469, -7.387], [-0.086, 5.895, -7.302], [-4.142, 11.793, -7.311], [-4.127, 5.944, -7.288], [-6.231, 7.37, -7.296], [2.052, 7.259, -7.208], [-2.087, 8.855, -5.218], [-6.262, 8.855, -5.218], [-2.087, 2.952, -5.218], [-4.174, 4.428, -5.218], [-4.174, 10.331, -5.218], [0.0, 4.428, -5.218], [-4.174, 5.904, -3.131], [-4.174, 11.807, -3.131], [0.0, 5.904, -3.131], [-2.087, 7.38, -3.131], [-6.262, 7.38, -3.131], [2.087, 7.38, -3.131], [-2.087, 8.855, -1.044], [-6.262, 8.855, -1.044], [-2.087, 2.952, -1.044], [-4.174, 4.428, -1.044], [-4.174, 10.331, -1.044], [0.0, 4.428, -1.044], [-4.174, 5.904, 1.044], [-8.349, 5.904, 1.044], [0.0, 5.904, 1.044], [-2.087, 7.38, 1.044], [-6.262, 7.38, 1.044], [2.087, 7.38, 1.044], [-2.087, 8.855, 3.131], [-6.262, 8.855, 3.131], [-2.087, 2.952, 3.131], [-4.174, 4.428, 3.131], [-4.174, 10.331, 3.131], [0.0, 4.428, 3.131], [-4.174, 5.904, 5.218], [-8.349, 5.904, 5.218], [0.0, 5.904, 5.218], [-2.087, 7.38, 5.218], [-6.262, 7.38, 5.218], [2.087, 7.38, 5.218], [-2.1, 2.983, 7.241], [0.001, 4.405, 7.259], [-6.219, 8.896, 7.284], [-2.141, 8.842, 7.314], [-4.21, 4.403, 7.338], [-4.155, 10.397, 7.389], [2.086, 7.28, 9.188], [-2.16, 7.368, 9.362], [-6.19, 7.427, 9.34], [-0.038, 5.809, 9.378], [-4.213, 5.846, 9.471], [-8.274, 5.976, 9.54], [-1.865, 2.864, 11.168], [-6.136, 8.529, 11.637], [-2.582, 8.237, 11.83], [0.155, 4.442, 11.774], [-0.35, 6.72, 11.983], [-4.495, 5.214, 12.138], [-3.937, 11.495, 12.206], [-4.104, 2.981, 12.72], [-2.265, 5.521, 12.715], [-6.159, 6.318, 13.396], [-4.222, 9.48, 13.427], [3.02, 6.584, 13.712], [0.875, 3.69, 13.89], [-1.497, 3.088, 13.916], [0.621, 6.156, 13.978], [-3.607, 6.786, 14.738], [-1.468, 9.715, 14.804], [-1.579, 5.402, 15.102], [0.543, 8.347, 15.113], [-5.483, 8.127, 15.177], [-3.354, 11.062, 15.318], [0.42, 1.745, 15.484], [2.52, 4.739, 15.516], [-4.01, 4.893, 16.205], [-1.933, 7.814, 16.186], [-1.926, 3.425, 16.768], [0.166, 6.385, 16.797], [2.634, 6.844, 16.894], [0.546, 3.897, 16.872], [-6.535, 6.679, 17.376], [-4.458, 9.626, 17.381], [-2.14, 10.203, 17.452], [-4.223, 7.254, 17.438], [0.043, 2.044, 18.331], [2.12, 4.983, 18.352], [0.711, 8.196, 18.533], [-1.37, 5.244, 18.53], [-3.715, 4.684, 18.626], [-1.634, 7.638, 18.627], [-3.609, 11.261, 19.509], [-5.708, 8.306, 19.531], [-1.622, 9.85, 19.827], [-3.712, 6.892, 19.818], [2.838, 6.696, 20.115], [0.745, 3.746, 20.141], [-1.765, 3.307, 20.187], [0.319, 6.259, 20.197], [-6.15, 6.405, 20.966], [-4.055, 9.359, 20.955], [-4.105, 4.962, 21.508], [-2.02, 7.914, 21.499], [0.455, 8.377, 21.598], [-1.636, 5.424, 21.593], [-0.383, 2.316, 22.166], [1.707, 5.287, 22.182], [4.056, 5.834, 22.142], [1.934, 2.904, 22.207], [-2.149, 3.583, 23.066], [-0.09, 6.532, 23.083], [-1.464, 9.742, 23.265], [-3.542, 6.795, 23.272], [-5.886, 6.235, 23.367], [-3.808, 9.181, 23.356], [2.558, 6.848, 24.189], [0.46, 3.964, 24.315], [-3.798, 11.376, 24.562], [-5.862, 8.434, 24.61]]}}, {"contact_face": "(011)", "contact_strains_percent": [3.7, -4.7], "area_angstrom2": 73.9, "formula": "In37Mo12P38Pt31Si40", "electron_barrier_eV": 0.61, "hole_barrier_eV": 0.72, "interface_energy_J_per_m2": 0.93, "k_mesh": [4, 4, 1], "largest_force_eV_per_angstrom": 0.089, "relaxation_settled": true, "thickest_mixed_layer_angstrom": 0.0, "contact_atoms": 83, "contact_atoms_over_3.6_angstrom_from_the_semiconductors": 59, "structure_from_the_learned_potential": {"lattice_angstrom": [[4.174, 5.904, 0.0], [-8.349, 5.904, 0.0], [2.428, 0.678, 42.719]], "species": ["Si", "Si", "Mo", "Mo", "Si", "Si", "Si", "Mo", "Mo", "Si", "Si", "Pt", "Si", "Pt", "Pt", "Pt", "Si", "Pt", "Si", "Pt", "P", "P", "In", "In", "P", "In", "P", "In", "P", "P", "In", "P", "In", "P", "In", "In", "In", "In", "P", "P", "P", "In", "In", "In", "P", "P", "P", "In", "In", "In", "P", "P", "P", "In", "In", "In", "P", "P", "P", "In", "In", "In", "P", "P", "P", "In", "In", "In", "P", "P", "P", "P", "In", "In", "P", "P", "In", "In", "P", "In", "P", "In", "P", "In", "P", "P", "P", "In", "In", "In", "P", "In", "In", "P", "P", "Pt", "Si", "Pt", "Pt", "Si", "Pt", "Pt", "Si", "Pt", "Si", "Pt", "Pt", "Pt", "Si", "Si", "Si", "Si", "Mo", "Mo", "Si", "Si", "Mo", "Mo", "Si", "Si", "Si", "Si", "Pt", "Pt", "Pt", "Pt", "Si", "Si", "Pt", "Pt", "Pt", "Pt", "Si", "Si", "Si", "Si", "Mo", "Mo", "Si", "Si", "Mo", "Mo", "Si", "Si", "Si", "Si", "Pt", "Pt", "Pt", "Pt", "Si", "Si", "Pt", "Pt", "Pt", "Pt", "Si", "Si"], "cartesian_positions_angstrom": [[-0.515, 4.708, -15.35], [1.609, 7.654, -15.259], [1.987, 5.111, -15.26], [-0.043, 2.222, -15.23], [-1.983, 7.93, -14.4], [-4.032, 5.028, -14.351], [4.097, 5.9, -14.128], [-6.045, 6.478, -13.925], [-4.038, 9.362, -13.918], [1.81, 3.085, -13.434], [0.579, 6.048, -13.375], [-1.702, 5.495, -13.333], [-1.408, 3.186, -13.288], [0.451, 8.427, -13.156], [2.543, 5.173, -12.394], [0.163, 1.71, -12.317], [-2.234, 10.348, -12.2], [-2.349, 8.006, -11.988], [-4.746, 7.643, -11.911], [-4.247, 5.293, -11.897], [1.96, 7.448, -11.525], [-3.858, 11.392, -11.046], [-1.421, 5.876, -10.736], [-6.191, 8.73, -9.841], [-4.13, 4.513, -9.576], [-2.019, 8.824, -9.412], [-0.04, 4.315, -9.339], [-2.182, 2.878, -9.244], [-4.158, 10.329, -9.158], [-6.23, 7.495, -7.433], [-4.196, 5.913, -7.385], [-2.07, 7.365, -7.296], [-0.024, 5.839, -7.29], [2.056, 7.299, -7.223], [0.076, 0.113, -7.212], [-2.087, 8.855, -5.218], [-6.262, 8.855, -5.218], [-2.087, 2.952, -5.218], [-4.174, 4.428, -5.218], [-4.174, 10.331, -5.218], [0.0, 4.428, -5.218], [-4.174, 5.904, -3.131], [-4.174, 11.807, -3.131], [0.0, 5.904, -3.131], [-2.087, 7.38, -3.131], [-6.262, 7.38, -3.131], [2.087, 7.38, -3.131], [-2.087, 8.855, -1.044], [-6.262, 8.855, -1.044], [-2.087, 2.952, -1.044], [-4.174, 4.428, -1.044], [-4.174, 10.331, -1.044], [0.0, 4.428, -1.044], [-4.174, 5.904, 1.044], [-8.349, 5.904, 1.044], [0.0, 5.904, 1.044], [-2.087, 7.38, 1.044], [-6.262, 7.38, 1.044], [2.087, 7.38, 1.044], [-2.087, 8.855, 3.131], [-6.262, 8.855, 3.131], [-2.087, 2.952, 3.131], [-4.174, 4.428, 3.131], [-4.174, 10.331, 3.131], [0.0, 4.428, 3.131], [-4.174, 5.904, 5.218], [-8.349, 5.904, 5.218], [0.0, 5.904, 5.218], [-2.087, 7.38, 5.218], [-6.262, 7.38, 5.218], [2.087, 7.38, 5.218], [-4.171, 10.295, 7.25], [2.078, 2.962, 7.27], [-2.092, 2.97, 7.292], [-0.007, 4.454, 7.316], [-4.184, 4.419, 7.336], [-2.093, 8.816, 7.376], [4.161, 5.91, 9.272], [-6.223, 7.295, 9.276], [-0.009, 6.001, 9.369], [-2.079, 1.527, 9.378], [-4.142, 5.816, 9.489], [-2.131, 7.415, 9.587], [2.11, 3.013, 11.202], [0.012, 4.402, 11.338], [-4.177, 10.39, 11.373], [-4.137, 4.33, 11.63], [-2.016, 2.828, 11.682], [-2.146, 8.873, 11.79], [3.354, 6.378, 12.924], [-6.449, 7.395, 13.253], [0.494, 5.432, 13.6], [-4.532, 5.626, 13.834], [-2.168, 8.234, 14.429], [-1.52, 3.332, 14.518], [-1.777, 5.952, 14.952], [-5.664, 8.628, 15.016], [0.38, 1.894, 15.182], [2.658, 5.06, 15.198], [-7.545, 5.441, 15.53], [-5.622, 4.132, 15.867], [-3.855, 7.434, 15.912], [-3.063, 4.178, 16.094], [-2.125, 1.784, 16.406], [-0.177, 6.9, 16.433], [0.05, 4.477, 16.456], [-6.324, 6.864, 17.233], [-4.255, 9.865, 17.331], [2.042, 5.384, 17.551], [0.004, 2.333, 17.655], [-2.397, 8.448, 17.909], [-4.5, 5.523, 17.918], [-2.012, 5.922, 17.964], [-4.101, 2.98, 18.036], [-5.945, 8.776, 18.797], [-8.022, 5.842, 18.777], [0.362, 4.294, 19.32], [-1.746, 1.342, 19.297], [-0.064, 6.777, 19.429], [-2.127, 3.831, 19.371], [-3.37, 6.906, 19.906], [-5.48, 3.976, 19.939], [-3.644, 9.288, 19.971], [-5.727, 6.38, 19.952], [-1.615, 5.662, 20.871], [-3.691, 2.729, 20.881], [1.874, 5.426, 21.056], [-0.235, 2.491, 21.052], [-6.222, 8.923, 21.216], [-8.298, 5.984, 21.188], [-2.154, 8.273, 22.054], [-4.234, 5.317, 22.06], [-4.125, 9.664, 22.394], [-6.205, 6.707, 22.394], [-0.251, 6.931, 22.691], [-2.338, 3.975, 22.709], [0.169, 4.421, 22.722], [-1.917, 1.461, 22.717], [-3.798, 7.216, 23.533], [-5.88, 4.272, 23.532], [-5.822, 8.655, 24.079], [-7.912, 5.699, 24.069], [2.126, 5.246, 24.137], [0.043, 2.293, 24.11], [-1.2, 5.389, 24.713], [-3.294, 2.43, 24.709], [-1.464, 7.786, 24.698], [-3.524, 4.813, 24.75], [0.561, 4.119, 25.61], [-1.511, 1.194, 25.598], [-4.286, 9.778, 25.826], [-6.416, 6.862, 25.818], [-4.037, 7.375, 25.948], [-6.111, 4.447, 25.945], [0.003, 6.742, 26.753], [-2.048, 3.778, 26.902], [-1.953, 8.134, 27.159], [-4.019, 5.163, 27.179]]}, "structure_relaxed_in_r2scan": {"lattice_angstrom": [[4.174, 5.904, 0.0], [-8.349, 5.904, 0.0], [2.395, 0.693, 42.713]], "species": ["Si", "Si", "Mo", "Mo", "Si", "Si", "Si", "Mo", "Mo", "Si", "Si", "Pt", "Si", "Pt", "Pt", "Pt", "Si", "Pt", "Si", "Pt", "P", "P", "In", "In", "P", "In", "P", "In", "P", "P", "In", "P", "In", "P", "In", "In", "In", "In", "P", "P", "P", "In", "In", "In", "P", "P", "P", "In", "In", "In", "P", "P", "P", "In", "In", "In", "P", "P", "P", "In", "In", "In", "P", "P", "P", "In", "In", "In", "P", "P", "P", "P", "In", "In", "P", "P", "In", "In", "P", "In", "P", "In", "P", "In", "P", "P", "P", "In", "In", "In", "P", "In", "In", "P", "P", "Pt", "Si", "Pt", "Pt", "Si", "Pt", "Pt", "Si", "Pt", "Si", "Pt", "Pt", "Pt", "Si", "Si", "Si", "Si", "Mo", "Mo", "Si", "Si", "Mo", "Mo", "Si", "Si", "Si", "Si", "Pt", "Pt", "Pt", "Pt", "Si", "Si", "Pt", "Pt", "Pt", "Pt", "Si", "Si", "Si", "Si", "Mo", "Mo", "Si", "Si", "Mo", "Mo", "Si", "Si", "Si", "Si", "Pt", "Pt", "Pt", "Pt", "Si", "Si", "Pt", "Pt", "Pt", "Pt", "Si", "Si"], "cartesian_positions_angstrom": [[-0.484, 4.697, -15.35], [1.65, 7.636, -15.267], [2.03, 5.089, -15.23], [0.006, 2.198, -15.201], [-1.933, 7.91, -14.407], [-3.977, 4.994, -14.358], [4.109, 5.898, -14.058], [-6.018, 6.436, -13.932], [-3.982, 9.359, -13.931], [1.889, 3.039, -13.559], [0.614, 6.049, -13.361], [-1.656, 5.489, -13.337], [-1.376, 3.175, -13.29], [0.503, 8.421, -13.145], [2.56, 5.116, -12.361], [0.231, 1.706, -12.296], [-2.17, 10.341, -12.161], [-2.331, 8.015, -12.009], [-4.701, 7.627, -11.967], [-4.196, 5.298, -11.906], [2.005, 7.425, -11.519], [-3.801, 11.382, -11.044], [-1.481, 5.867, -10.732], [-6.261, 8.798, -9.915], [-4.164, 4.483, -9.572], [-2.046, 8.804, -9.415], [-0.106, 4.346, -9.313], [-2.219, 2.873, -9.216], [-4.192, 10.337, -9.179], [-6.247, 7.522, -7.476], [-4.229, 5.906, -7.388], [-2.11, 7.376, -7.287], [-0.062, 5.858, -7.268], [2.042, 7.287, -7.212], [0.077, 0.116, -7.205], [-2.087, 8.855, -5.218], [-6.262, 8.855, -5.218], [-2.087, 2.952, -5.218], [-4.174, 4.428, -5.218], [-4.174, 10.331, -5.218], [0.0, 4.428, -5.218], [-4.174, 5.904, -3.131], [-4.174, 11.807, -3.131], [0.0, 5.904, -3.131], [-2.087, 7.38, -3.131], [-6.262, 7.38, -3.131], [2.087, 7.38, -3.131], [-2.087, 8.855, -1.044], [-6.262, 8.855, -1.044], [-2.087, 2.952, -1.044], [-4.174, 4.428, -1.044], [-4.174, 10.331, -1.044], [0.0, 4.428, -1.044], [-4.174, 5.904, 1.044], [-8.349, 5.904, 1.044], [0.0, 5.904, 1.044], [-2.087, 7.38, 1.044], [-6.262, 7.38, 1.044], [2.087, 7.38, 1.044], [-2.087, 8.855, 3.131], [-6.262, 8.855, 3.131], [-2.087, 2.952, 3.131], [-4.174, 4.428, 3.131], [-4.174, 10.331, 3.131], [0.0, 4.428, 3.131], [-4.174, 5.904, 5.218], [-8.349, 5.904, 5.218], [0.0, 5.904, 5.218], [-2.087, 7.38, 5.218], [-6.262, 7.38, 5.218], [2.087, 7.38, 5.218], [-4.166, 10.304, 7.255], [2.086, 2.961, 7.276], [-2.09, 2.974, 7.286], [-0.003, 4.453, 7.313], [-4.183, 4.428, 7.341], [-2.09, 8.816, 7.38], [4.155, 5.924, 9.276], [-6.226, 7.314, 9.295], [-0.005, 6.002, 9.358], [-2.084, 1.535, 9.366], [-4.144, 5.827, 9.496], [-2.127, 7.42, 9.583], [2.103, 3.051, 11.21], [-0.006, 4.42, 11.353], [-4.174, 10.408, 11.382], [-4.117, 4.344, 11.65], [-2.006, 2.786, 11.679], [-2.138, 8.893, 11.775], [3.414, 6.381, 12.973], [-6.442, 7.403, 13.246], [0.527, 5.45, 13.605], [-4.588, 5.586, 13.858], [-2.182, 8.233, 14.43], [-1.484, 3.309, 14.546], [-1.742, 5.997, 14.947], [-5.627, 8.606, 15.014], [0.404, 1.902, 15.219], [2.639, 5.005, 15.231], [-7.589, 5.437, 15.54], [-5.675, 4.137, 15.888], [-3.867, 7.389, 15.935], [-2.981, 4.217, 16.161], [-2.135, 1.766, 16.388], [-0.163, 6.889, 16.451], [-0.032, 4.456, 16.483], [-6.337, 6.829, 17.261], [-4.257, 9.831, 17.354], [2.011, 5.378, 17.536], [0.01, 2.327, 17.683], [-2.382, 8.426, 17.889], [-4.481, 5.52, 17.91], [-2.011, 5.91, 18.002], [-4.074, 2.994, 18.05], [-5.94, 8.759, 18.789], [-8.024, 5.812, 18.779], [0.368, 4.303, 19.316], [-1.745, 1.342, 19.298], [-0.05, 6.782, 19.438], [-2.106, 3.818, 19.4], [-3.381, 6.908, 19.931], [-5.485, 3.973, 19.945], [-3.637, 9.285, 19.981], [-5.73, 6.367, 19.968], [-1.612, 5.667, 20.879], [-3.692, 2.736, 20.884], [1.871, 5.43, 21.069], [-0.228, 2.484, 21.078], [-6.223, 8.926, 21.194], [-8.308, 5.98, 21.18], [-2.144, 8.271, 22.052], [-4.225, 5.32, 22.059], [-4.134, 9.673, 22.379], [-6.227, 6.718, 22.375], [-0.244, 6.926, 22.673], [-2.333, 3.971, 22.688], [0.185, 4.409, 22.748], [-1.906, 1.455, 22.747], [-3.789, 7.217, 23.513], [-5.867, 4.264, 23.514], [-5.827, 8.655, 24.058], [-7.913, 5.705, 24.057], [2.136, 5.24, 24.152], [0.044, 2.29, 24.138], [-1.203, 5.394, 24.724], [-3.301, 2.436, 24.717], [-1.468, 7.786, 24.694], [-3.526, 4.818, 24.735], [0.566, 4.122, 25.629], [-1.514, 1.192, 25.615], [-4.281, 9.776, 25.821], [-6.394, 6.851, 25.816], [-4.035, 7.381, 25.917], [-6.115, 4.45, 25.918], [0.006, 6.744, 26.746], [-2.038, 3.77, 26.874], [-1.968, 8.142, 27.124], [-4.023, 5.165, 27.148]]}}, {"contact_face": "(001)", "contact_strains_percent": [4.7, -2.2], "area_angstrom2": 98.6, "formula": "In57Mo14P56Pt32Si38", "electron_barrier_eV": 0.22, "hole_barrier_eV": 1.11, "interface_energy_J_per_m2": 1.2, "rough_electron_barriers_at_the_semiconductors_upper_and_lower_faces_from_the_field_in_its_middle_eV": [0.31, 0.14], "k_mesh": [4, 4, 1], "largest_force_eV_per_angstrom": 0.044, "relaxation_settled": true, "thickest_mixed_layer_angstrom": 1.5, "contact_atoms": 84, "contact_atoms_over_3.6_angstrom_from_the_semiconductors": 49, "structure_from_the_learned_potential": {"lattice_angstrom": [[8.349, 5.904, 0.0], [-8.349, 5.904, 0.0], [-0.24, -0.888, 41.932]], "species": ["Si", "Si", "Si", "Si", "Si", "Si", "Si", "Si", "Si", "Pt", "Pt", "Mo", "Pt", "Pt", "Mo", "Pt", "Mo", "Pt", "Si", "Si", "In", "P", "P", "P", "In", "In", "In", "P", "Pt", "Pt", "In", "P", "P", "In", "In", "P", "P", "In", "P", "P", "In", "In", "P", "P", "In", "In", "In", "P", "P", "In", "P", "In", "In", "P", "In", "In", "In", "In", "P", "P", "P", "P", "In", "In", "In", "In", "P", "P", "P", "P", "In", "In", "In", "In", "P", "P", "P", "P", "In", "In", "In", "In", "P", "P", "P", "P", "In", "In", "In", "In", "P", "P", "P", "P", "In", "In", "In", "In", "P", "P", "P", "P", "In", "P", "P", "In", "P", "In", "P", "In", "In", "P", "In", "P", "In", "In", "P", "P", "In", "P", "P", "P", "P", "In", "In", "In", "In", "In", "P", "In", "In", "In", "P", "P", "P", "Pt", "Pt", "Pt", "Pt", "Pt", "Pt", "Mo", "Mo", "Si", "Si", "Si", "Si", "Si", "Si", "Si", "Si", "Si", "Pt", "Mo", "Mo", "Pt", "Mo", "Pt", "Pt", "Pt", "Pt", "Si", "Si", "Si", "Si", "Si", "Si", "Si", "Si", "Si", "Pt", "Pt", "Pt", "Mo", "Mo", "Mo", "Pt", "Pt", "Pt", "Si", "Si", "Si", "Si", "Si", "Si", "Si", "Si", "Si", "Pt", "Pt", "Pt", "Mo", "Mo", "Mo", "Pt", "Pt", "Pt"], "cartesian_positions_angstrom": [[-3.54, 9.228, -17.654], [-0.739, 7.266, -17.639], [2.051, 5.371, -17.617], [-4.081, 5.601, -16.898], [1.521, 1.581, -16.825], [-1.274, 3.521, -16.829], [2.365, 8.722, -16.748], [5.178, 6.858, -16.69], [-0.492, 10.516, -16.648], [2.736, 3.645, -15.942], [5.585, 4.585, -15.841], [-0.791, 1.167, -15.822], [-2.572, 7.389, -15.876], [0.125, 5.328, -15.839], [-3.675, 3.349, -15.827], [0.214, 8.391, -15.769], [-6.491, 5.094, -15.773], [2.977, 6.597, -15.728], [-2.2, 5.24, -15.029], [0.624, 3.055, -14.786], [-4.898, 7.125, -14.62], [3.87, 5.03, -14.093], [0.226, 11.697, -14.062], [-4.908, 4.375, -13.878], [1.928, 8.175, -13.71], [-1.574, 8.702, -13.708], [-2.216, 2.456, -13.689], [-0.496, 4.693, -13.55], [6.321, 5.461, -13.389], [2.474, 3.234, -13.253], [-4.268, 5.892, -11.627], [2.136, 1.723, -11.531], [-2.115, 7.381, -11.532], [4.161, 5.664, -11.474], [0.059, 0.212, -11.432], [2.118, 7.24, -11.385], [6.15, 7.369, -11.381], [-0.033, 5.92, -11.334], [0.025, 10.351, -9.486], [-4.194, 4.475, -9.469], [-2.059, 8.835, -9.437], [2.103, 8.87, -9.417], [-0.002, 4.384, -9.328], [4.205, 4.379, -9.314], [-2.131, 2.997, -9.316], [2.115, 2.94, -9.31], [-0.0, 11.771, -7.326], [2.091, 7.399, -7.324], [-2.072, 7.39, -7.324], [-4.161, 5.908, -7.311], [6.27, 7.367, -7.294], [4.175, 5.922, -7.281], [0.004, 5.919, -7.276], [-6.267, 7.34, -7.274], [-2.087, 8.855, -5.218], [2.087, 2.952, -5.218], [2.087, 8.855, -5.218], [-2.087, 2.952, -5.218], [-4.174, 4.428, -5.218], [0.0, 10.331, -5.218], [0.0, 4.428, -5.218], [4.174, 4.428, -5.218], [0.0, 0.0, -3.131], [4.174, 5.904, -3.131], [-4.174, 5.904, -3.131], [0.0, 5.904, -3.131], [-2.087, 7.38, -3.131], [-6.262, 7.38, -3.131], [2.087, 7.38, -3.131], [6.262, 7.38, -3.131], [2.087, 2.952, -1.044], [-2.087, 2.952, -1.044], [-2.087, 8.855, -1.044], [2.087, 8.855, -1.044], [0.0, 10.331, -1.044], [4.174, 4.428, -1.044], [-4.174, 4.428, -1.044], [0.0, 4.428, -1.044], [4.174, 5.904, 1.044], [0.0, 5.904, 1.044], [-8.349, 5.904, 1.044], [-4.174, 5.904, 1.044], [-6.262, 7.38, 1.044], [6.262, 7.38, 1.044], [-2.087, 7.38, 1.044], [2.087, 7.38, 1.044], [-2.087, 2.952, 3.131], [2.087, 8.855, 3.131], [2.087, 2.952, 3.131], [-2.087, 8.855, 3.131], [4.174, 4.428, 3.131], [0.0, 4.428, 3.131], [0.0, 10.331, 3.131], [-4.174, 4.428, 3.131], [0.0, 5.904, 5.218], [-4.174, 5.904, 5.218], [4.174, 5.904, 5.218], [0.0, 0.0, 5.218], [6.262, 7.38, 5.218], [2.087, 7.38, 5.218], [-6.262, 7.38, 5.218], [-2.087, 7.38, 5.218], [-2.113, 8.91, 7.236], [-4.176, 4.374, 7.257], [0.018, 4.373, 7.269], [2.052, 8.883, 7.266], [-0.015, 10.366, 7.327], [-2.072, 2.919, 7.333], [4.154, 4.456, 7.33], [2.11, 2.906, 7.397], [-0.016, 5.963, 9.228], [-2.184, 7.307, 9.206], [-4.25, 5.832, 9.32], [2.049, 7.41, 9.334], [4.159, 6.014, 9.366], [0.005, 11.771, 9.477], [-2.033, 1.497, 9.483], [-6.266, 7.353, 9.64], [-2.282, 8.896, 11.137], [-4.196, 4.271, 11.362], [-0.11, 4.742, 11.426], [-0.124, 10.175, 11.484], [4.174, 4.72, 11.502], [2.001, 8.713, 11.524], [-1.973, 2.98, 11.594], [-5.795, 7.529, 12.298], [1.926, 4.399, 12.964], [-0.992, 6.296, 13.198], [-3.349, 7.818, 13.288], [4.934, 5.809, 13.738], [-4.329, 4.666, 13.855], [-0.746, 10.112, 14.024], [2.174, 7.96, 14.043], [-1.728, 2.608, 14.249], [-7.086, 6.398, 14.328], [-3.093, 9.341, 15.098], [2.39, 2.716, 15.221], [2.51, 5.774, 15.169], [-0.206, 4.474, 15.254], [0.052, 7.625, 15.212], [-2.935, 6.513, 15.253], [4.369, 8.105, 15.239], [1.692, 10.087, 15.332], [0.087, 2.073, 15.634], [-2.436, 4.295, 16.052], [-5.254, 6.414, 16.067], [5.569, 6.655, 16.756], [3.629, 4.209, 16.742], [-1.79, 8.097, 16.809], [-0.057, 10.79, 16.886], [0.863, 6.08, 16.926], [2.874, 8.844, 17.106], [-0.587, 1.171, 17.734], [6.002, 4.477, 17.875], [3.258, 6.494, 17.915], [-3.205, 2.993, 17.908], [0.506, 8.486, 17.936], [2.326, 2.196, 17.959], [-3.2, 6.142, 17.941], [-6.116, 5.132, 17.934], [-0.468, 4.192, 18.015], [1.82, 4.416, 18.786], [-0.964, 6.416, 18.81], [-3.763, 8.368, 18.76], [-7.132, 6.628, 19.61], [-1.497, 2.653, 19.66], [-4.296, 4.613, 19.587], [4.933, 5.903, 19.668], [2.145, 7.846, 19.729], [-0.638, 9.837, 19.68], [2.702, 5.678, 20.648], [-0.088, 7.661, 20.65], [-2.868, 9.635, 20.629], [7.246, 6.227, 20.614], [4.477, 8.186, 20.65], [1.674, 10.166, 20.649], [2.622, 2.648, 20.662], [-0.143, 4.604, 20.704], [-2.951, 6.577, 20.628], [0.369, 2.38, 21.551], [-2.424, 4.353, 21.521], [-5.228, 6.314, 21.514], [3.711, 4.149, 22.381], [0.921, 6.121, 22.375], [-1.889, 8.087, 22.368], [-0.007, 10.734, 22.445], [5.605, 6.828, 22.463], [2.806, 8.806, 22.461], [-0.513, 1.103, 23.365], [-3.297, 3.105, 23.353], [-6.13, 5.074, 23.368], [3.276, 6.51, 23.39], [0.461, 8.442, 23.386], [6.044, 4.52, 23.402], [2.318, 2.233, 23.348], [-0.435, 4.187, 23.39], [-3.257, 6.151, 23.315]]}, "structure_relaxed_in_r2scan": {"lattice_angstrom": [[8.349, 5.904, 0.0], [-8.349, 5.904, 0.0], [-0.257, -0.969, 41.997]], "species": ["Si", "Si", "Si", "Si", "Si", "Si", "Si", "Si", "Si", "Pt", "Pt", "Mo", "Pt", "Pt", "Mo", "Pt", "Mo", "Pt", "Si", "Si", "In", "P", "P", "P", "In", "In", "In", "P", "Pt", "Pt", "In", "P", "P", "In", "In", "P", "P", "In", "P", "P", "In", "In", "P", "P", "In", "In", "In", "P", "P", "In", "P", "In", "In", "P", "In", "In", "In", "In", "P", "P", "P", "P", "In", "In", "In", "In", "P", "P", "P", "P", "In", "In", "In", "In", "P", "P", "P", "P", "In", "In", "In", "In", "P", "P", "P", "P", "In", "In", "In", "In", "P", "P", "P", "P", "In", "In", "In", "In", "P", "P", "P", "P", "In", "P", "P", "In", "P", "In", "P", "In", "In", "P", "In", "P", "In", "In", "P", "P", "In", "P", "P", "P", "P", "In", "In", "In", "In", "In", "P", "In", "In", "In", "P", "P", "P", "Pt", "Pt", "Pt", "Pt", "Pt", "Pt", "Mo", "Mo", "Si", "Si", "Si", "Si", "Si", "Si", "Si", "Si", "Si", "Pt", "Mo", "Mo", "Pt", "Mo", "Pt", "Pt", "Pt", "Pt", "Si", "Si", "Si", "Si", "Si", "Si", "Si", "Si", "Si", "Pt", "Pt", "Pt", "Mo", "Mo", "Mo", "Pt", "Pt", "Pt", "Si", "Si", "Si", "Si", "Si", "Si", "Si", "Si", "Si", "Pt", "Pt", "Pt", "Mo", "Mo", "Mo", "Pt", "Pt", "Pt"], "cartesian_positions_angstrom": [[-3.524, 9.306, -17.718], [-0.711, 7.367, -17.661], [2.058, 5.441, -17.646], [-4.065, 5.635, -16.916], [1.526, 1.651, -16.844], [-1.278, 3.623, -16.841], [2.366, 8.783, -16.73], [5.195, 6.91, -16.726], [-0.445, 10.663, -16.713], [2.772, 3.728, -15.931], [5.659, 4.627, -15.896], [-0.801, 1.257, -15.844], [-2.549, 7.404, -15.87], [0.101, 5.466, -15.828], [-3.666, 3.374, -15.817], [0.186, 8.541, -15.773], [-6.478, 5.185, -15.8], [3.005, 6.666, -15.754], [-2.222, 5.267, -15.003], [0.643, 3.202, -14.831], [-4.92, 7.216, -14.668], [3.885, 5.093, -14.184], [0.163, 11.722, -14.125], [-4.915, 4.423, -13.877], [1.918, 8.199, -13.726], [-1.606, 8.667, -13.686], [-2.209, 2.454, -13.688], [-0.476, 4.795, -13.572], [6.205, 5.418, -13.4], [2.576, 3.347, -13.208], [-4.273, 5.873, -11.665], [2.157, 1.75, -11.577], [-2.132, 7.385, -11.501], [4.043, 5.544, -11.504], [0.064, 0.226, -11.492], [2.112, 7.242, -11.387], [6.116, 7.304, -11.415], [-0.046, 5.948, -11.304], [0.031, 10.37, -9.51], [-4.193, 4.48, -9.48], [-2.056, 8.857, -9.426], [2.104, 8.871, -9.422], [-0.019, 4.352, -9.344], [4.192, 4.372, -9.283], [-2.152, 2.955, -9.351], [2.109, 2.918, -9.321], [-0.007, 11.765, -7.34], [2.073, 7.401, -7.322], [-2.07, 7.39, -7.321], [-4.158, 5.903, -7.327], [6.263, 7.366, -7.293], [4.161, 5.934, -7.278], [-0.004, 5.897, -7.299], [-6.271, 7.334, -7.271], [-2.087, 8.855, -5.218], [2.087, 2.952, -5.218], [2.087, 8.855, -5.218], [-2.087, 2.952, -5.218], [-4.174, 4.428, -5.218], [0.0, 10.331, -5.218], [0.0, 4.428, -5.218], [4.174, 4.428, -5.218], [0.0, 0.0, -3.131], [4.174, 5.904, -3.131], [-4.174, 5.904, -3.131], [0.0, 5.904, -3.131], [-2.087, 7.38, -3.131], [-6.262, 7.38, -3.131], [2.087, 7.38, -3.131], [6.262, 7.38, -3.131], [2.087, 2.952, -1.044], [-2.087, 2.952, -1.044], [-2.087, 8.855, -1.044], [2.087, 8.855, -1.044], [0.0, 10.331, -1.044], [4.174, 4.428, -1.044], [-4.174, 4.428, -1.044], [0.0, 4.428, -1.044], [4.174, 5.904, 1.044], [0.0, 5.904, 1.044], [-8.349, 5.904, 1.044], [-4.174, 5.904, 1.044], [-6.262, 7.38, 1.044], [6.262, 7.38, 1.044], [-2.087, 7.38, 1.044], [2.087, 7.38, 1.044], [-2.087, 2.952, 3.131], [2.087, 8.855, 3.131], [2.087, 2.952, 3.131], [-2.087, 8.855, 3.131], [4.174, 4.428, 3.131], [0.0, 4.428, 3.131], [0.0, 10.331, 3.131], [-4.174, 4.428, 3.131], [0.0, 5.904, 5.218], [-4.174, 5.904, 5.218], [4.174, 5.904, 5.218], [0.0, 0.0, 5.218], [6.262, 7.38, 5.218], [2.087, 7.38, 5.218], [-6.262, 7.38, 5.218], [-2.087, 7.38, 5.218], [-2.114, 8.906, 7.249], [-4.166, 4.377, 7.255], [0.02, 4.378, 7.27], [2.056, 8.896, 7.262], [-0.02, 10.366, 7.32], [-2.065, 2.917, 7.344], [4.152, 4.458, 7.327], [2.111, 2.895, 7.418], [-0.017, 5.976, 9.232], [-2.191, 7.312, 9.217], [-4.252, 5.818, 9.335], [2.055, 7.41, 9.31], [4.157, 5.998, 9.383], [0.01, 11.761, 9.485], [-2.03, 1.494, 9.485], [-6.258, 7.348, 9.634], [-2.312, 8.901, 11.155], [-4.205, 4.25, 11.364], [-0.115, 4.794, 11.455], [-0.133, 10.165, 11.49], [4.162, 4.734, 11.547], [1.991, 8.698, 11.499], [-1.949, 2.998, 11.586], [-5.816, 7.561, 12.301], [1.902, 4.372, 12.997], [-0.995, 6.267, 13.29], [-3.36, 7.805, 13.32], [4.955, 5.802, 13.813], [-4.346, 4.664, 13.836], [-0.748, 10.141, 14.038], [2.206, 7.979, 13.995], [-1.75, 2.562, 14.214], [-7.027, 6.297, 14.319], [-3.048, 9.321, 15.108], [2.375, 2.808, 15.291], [2.518, 5.81, 15.178], [-0.25, 4.464, 15.332], [0.09, 7.691, 15.23], [-2.963, 6.509, 15.304], [4.325, 8.122, 15.272], [1.689, 10.048, 15.344], [0.103, 2.086, 15.593], [-2.485, 4.275, 16.015], [-5.249, 6.517, 16.111], [5.591, 6.721, 16.809], [3.698, 4.28, 16.73], [-1.771, 8.136, 16.824], [-0.025, 10.812, 16.92], [0.875, 6.114, 16.924], [2.897, 8.886, 17.151], [-0.552, 1.191, 17.72], [6.02, 4.506, 17.9], [3.279, 6.525, 17.929], [-3.182, 3.039, 17.934], [0.524, 8.524, 17.957], [2.351, 2.231, 18.013], [-3.187, 6.17, 18.006], [-6.103, 5.175, 17.937], [-0.414, 4.225, 18.076], [1.863, 4.457, 18.77], [-0.943, 6.438, 18.805], [-3.743, 8.399, 18.759], [-7.114, 6.636, 19.651], [-1.489, 2.668, 19.681], [-4.293, 4.617, 19.607], [4.933, 5.896, 19.69], [2.14, 7.837, 19.748], [-0.642, 9.841, 19.71], [2.704, 5.672, 20.682], [-0.1, 7.659, 20.682], [-2.874, 9.625, 20.655], [7.254, 6.236, 20.634], [4.483, 8.189, 20.678], [1.682, 10.169, 20.668], [2.624, 2.653, 20.722], [-0.139, 4.612, 20.772], [-2.94, 6.591, 20.699], [0.373, 2.397, 21.56], [-2.413, 4.369, 21.538], [-5.203, 6.33, 21.538], [3.71, 4.164, 22.423], [0.927, 6.138, 22.424], [-1.872, 8.1, 22.414], [0.016, 10.77, 22.473], [5.612, 6.847, 22.488], [2.827, 8.821, 22.487], [-0.497, 1.15, 23.407], [-3.272, 3.133, 23.398], [-6.09, 5.107, 23.414], [3.286, 6.522, 23.448], [0.491, 8.468, 23.444], [6.055, 4.54, 23.442], [2.31, 2.23, 23.414], [-0.438, 4.205, 23.463], [-3.228, 6.154, 23.392]]}}], "notes_on_the_results": {"notes": ["the search could add or remove atoms at the chemical potentials given, as if from a reservoir, and the interface energy includes what that gained; had the two crystals been their only source, with pure elements left over, the same cells would give 1.80 J/m², or less if those elements reacted in turn"]}, "run_times": ["structure search with the learned potential PET-MAD, 3 runs (152 to 197 atoms): 790 to 1,033 s each on 16 vCPUs (AMD EPYC).", "r²SCAN relaxation in our DFT code, 3 runs (152 to 197 atoms): 284 to 711 s each on 16 vCPUs (AMD EPYC, Intel Xeon).", "r²SCAN single point in our DFT code (152 atoms): 928 s on 16 vCPUs (AMD EPYC).", "r²SCAN single point in our DFT code (158 atoms): 312 s on 16 vCPUs (Intel Xeon).", "r²SCAN single point in our DFT code (197 atoms): 196 s on 60 vCPUs (AMD EPYC)."]}